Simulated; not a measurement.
{"formula": "Y2NbRu5B2", "space_group": "P4/mbm", "property": "Mössbauer parameters", "of": {"nucleus": "99Ru"}, "method": {"name": "r²SCAN", "program": "dft", "known_error": "In our tests its isomer shifts missed 11 measured ones by 0.06 mm/s on average, of a range of 1.9."}, "notes": ["The parameters are for atoms at rest. Velocities are for the γ ray of 89.4 keV. The coupling is eQVzz, for the excited level's tabulated quadrupole moment Q of +231 mb (Stone, IAEA, INDC(NDS)-0833, 2021). A site's number counts its element's sites in the structure's order.", "The isomer shift is against Ru metal, from the density at the nucleus by a straight line that is fitted to the measured shifts of 11 sites. Four of those are complex ions, which we calculated in salts of our own choice. We haven't compared this nucleus's calculated couplings with measured ones.", "Where the asymmetry is near 1, the signs and Vzz's axis say little."], "values": {"sites": {"Ru1": {"isomer_shift_mm_per_s": -0.18, "quadrupole_coupling_mm_per_s": -0.78, "Vzz_1e21_V_per_m2": -10.1, "asymmetry": 0.95, "Vzz_axis": "at right angles to c"}, "Ru2": {"isomer_shift_mm_per_s": -0.17, "quadrupole_coupling_mm_per_s": -0.19, "Vzz_1e21_V_per_m2": -2.45, "asymmetry": 0.09, "Vzz_axis": "at right angles to c"}}, "mean_isomer_shift_mm_per_s": -0.17}, "structure": {"cell": {"a": 9.629, "c": 3.114}, "sites": [["Y", "4g", 0.1748, 0.6748, 0], ["Nb", "2a", 0, 0, 0], ["Ru", "2c", 0, 0.5, 0.5], ["Ru", "8j", 0.0709, 0.2178, 0.5], ["B", "4g", 0.3796, 0.8796, 0]], "relaxed_in": "r²SCAN", "starting_structure": "a calculated one from the Alexandria database"}, "ground_state": {"method": "r²SCAN", "program": "dft", "energy_above_hull_meV_per_atom": 0, "magnetic_order": "none"}, "notes_on_the_results": {"notes": ["At Ru2, a coarser mesh of k-points changes the quadrupole coupling by 0.02 mm/s.", "By Löwdin's projections, Ru1's d orbitals hold 7.33 electrons, and dxy + dx²−y² − (dxz + dyz)/2 − dz² is +0.23, with z along the axis of Vzz; Ru2's d orbitals hold 7.34 electrons, and dxy + dx²−y² − (dxz + dyz)/2 − dz² is +0.23, with z along the axis of Vzz. These counts move charge from anions to cations, so they compare only between sites with like neighbours, and to about 0.03 electron. A positive imbalance makes Vzz more positive, but uneven p orbitals, which aren't counted, often outweigh it."]}, "run_times": {"this_property": ["r²SCAN single point with electric field gradients, 2 runs (20 atoms): 13 s (324 k-points) and 20 s (640 k-points) on 16 vCPUs (AMD EPYC).", "r²SCAN single point (20 atoms, 324 k-points): 18 s on 16 vCPUs (AMD EPYC).", "Together these used 14 vCPU-minutes."]}}